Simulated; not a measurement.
{"formula": "Co2VIn", "space_group": "P4/mmm", "property": "orbital make-up of the electronic states", "method": {"name": "r²SCAN, with Löwdin's projections of the states", "program": "our DFT code", "known_error": "In our tests on 61 crystals, our DFT code and VASP agreed within 0.05 eV on a centre and 1 point on a share nine times in ten, but another choice of orbitals often changes a share by 10 to 60% of itself, and typically moves a centre by 0.1 eV, or by 0.3 for an early metal's d and 0.7 for a metal's p."}, "notes": ["Our DFT code projects the states on free atoms' orbitals, made orthogonal by Löwdin's method, and our own script averages over energy, so counts and shares are approximate.", "A shell's centre is the mean energy of the middle 80% of its filled states, over all its element's atoms, and its marks are the means around their 10% and 90% points. Its count includes its share of the bonds, so a formally empty shell has one too.", "Energies are from the Fermi level, and states are counted down to −12 eV, or −17 for V 3d, In 5s and In 5p. A shell may have gaps between its marks, so its centre is a mean and needn't be a level. Weight in a distant band can pull a mark far out, and the centre too.", "Densities of states are of both spins, and are converged to about 5%, except beside narrow peaks and in dips. Those at the Fermi level are averaged over about 0.1 eV, so beside a steep edge they take in its tail.", "The rest of the states lies in shells that aren't named, such as most elements' outer s, or in no orbital, as between the atoms. Most metals' empty p shells aren't projected on, so their neighbours' counts and shares take in part of that weight.", "These states are calculated without spin–orbit coupling, which would split In 5p.", "The remaining notes are on the crystal's structure and ground state.", "r²SCAN puts the magnetic metals Cr, Fe and Co too low in energy beside many of their compounds, so one that has been made can seem unstable, most of all where that element is among its competing phases.", "r²SCAN can give a metal moments that are too large, or that the real one lacks, and can choose the wrong order."], "structure": {"cell": {"a": 3, "c": 6.039}, "sites": [["Co", "2g", 0, 0, 0.2134], ["V", "1c", 0.5, 0.5, 0], ["In", "1d", 0.5, 0.5, 0.5]], "relaxed_in": "r²SCAN", "starting_structure": "a guess, made by putting other elements into a known structure and scaling its cell"}, "values": {"filled_shells": {"Co 3d": {"electrons_per_atom": 7.8, "centre_eV": -2.61, "lower_mark_eV": -4.2, "upper_mark_eV": -1.2}, "V 3d": {"electrons_per_atom": 3.9, "centre_eV": -2.51, "lower_mark_eV": -4.4, "upper_mark_eV": -0.6}, "In 5s": {"electrons_per_atom": 1.1, "centre_eV": -6.96, "lower_mark_eV": -10.0, "upper_mark_eV": -3.1}, "In 5p": {"electrons_per_atom": 2.6, "centre_eV": -4.13, "lower_mark_eV": -8.1, "upper_mark_eV": -1.2}}, "states_at_the_fermi_level_per_eV_per_atom": 0.5, "mean_states_per_eV_per_atom_in_ranges_from_the_fermi_level": {"−1.5 to 0 eV": 0.75, "−0.3 to 0 eV": 0.38, "0 to 0.3 eV": 0.62, "0 to 1.5 eV": 1.24}, "shares_at_the_fermi_level_percent": {"V 3d": 63, "Co 3d": 28, "In 5p": 3, "In 5s": 1, "the rest": 5}, "states_at_the_fermi_level_per_eV_per_atom_of_its_element": {"Co 3d": 0.28, "V 3d": 1.27, "In 5s": 0.016, "In 5p": 0.064}}, "ground_state": {"method": "r²SCAN", "program": "our DFT code", "energy_above_hull_meV_per_atom": 24, "magnetic_order": "ferrimagnetic"}, "notes_on_the_results": {"notes": ["Within 1.5 eV of the Fermi level the density of states, per eV and atom and averaged over about 0.1 eV, is highest (1.76) at +0.80 eV. Within 1.5 eV of the Fermi level it is lowest (0.29) at −0.30 eV."]}, "run_times": {"this_property": ["Our DFT code, r²SCAN single point with density of states (8 atoms, 432 k-points, 2,904-point k-mesh for the density of states, spin-polarised): 37 s on 16 vCPUs (AMD EPYC)."]}}